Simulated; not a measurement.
{"formula": "BaAs2", "space_group": "Pc", "property": "point defect", "of": {"defect": "As vacancy", "site": ["As", "2a", 0.1051, 0.4885, 0.2394]}, "method": {"name": "r²SCAN+rVV10 supercell at one k-point, searched from several starting structures in PBEsol, corrected for its size, and set against HSE06's band edges", "program": "VASP 6.6.1, with our DFT code for the band edges and the permittivity, and pydefect 0.10.1 for the correction", "known_error": "This sort of defect wasn't checked systematically, but donors' levels deeper than 0.1 eV were 0.4 eV from measured ones on average, and anion vacancies' 0.6 eV; formation energies were 0.5 eV off for Schottky and Frenkel pairs, nearly all in halides, and a like calculation of neutral oxygen vacancies was 0.8 eV off."}, "caution": "Some of these results are doubtful; see the notes after them.", "structure": {"cell": {"a": 6.58, "b": 12.606, "c": 8.099, "beta": 127.96}, "sites": [["Ba", "2a", 0, 0.0771, 0], ["Ba", "2a", 0.2791, 0.2741, 0.5697], ["Ba", "2a", 0.5516, 0.4163, 0.2027], ["As", "2a", 0.1051, 0.4885, 0.2394], ["As", "2a", 0.4305, 0.0777, 0.9055], ["As", "2a", 0.5727, 0.1083, 0.4622], ["As", "2a", 0.7189, 0.155, 0.2526], ["As", "2a", 0.8529, 0.3439, 1.0026], ["As", "2a", 0.898, 0.3467, 0.7138]], "relaxed_in": "r²SCAN+rVV10", "starting_structure": "a measured one from the Crystallography Open Database"}, "values": {"host_band_gap_eV": 0.82, "stable_charges": [1, -1], "transition_levels": [{"charges": "+1/-1", "above_valence_band_eV": 0.51, "below_conduction_band_eV": 0.31}], "formation_energy_with_fermi_level_at_valence_band_top_eV": {"+1": 0.08, "0": 0.73, "-1": 1.1}, "formation_energy_with_fermi_level_in_mid_gap_eV": 0.5, "growth_for_these_energies": {"favours_the_defect": "most", "chemical_potentials_from_elements_at_0_K_eV": {"As": -0.22}, "in_equilibrium_with": ["solid Ba₃As₄ (structure by analogy)"]}, "opposite_growth": {"chemical_potentials_from_elements_at_0_K_eV": {"As": -0.2}, "in_equilibrium_with": ["solid BaAs₃ from the Materials Project"], "adds_to_formation_energy_eV": 0.02}, "capture_of_a_carrier": {"charge_before": 0, "captures": "electron", "zero_phonon_line_eV": 0.45, "relaxation_energy_eV": 0.53, "mean_phonon_energy_meV": 7, "huang_rhys_factor": 74.7, "classical_barrier_to_nonradiative_capture_eV": 0.0, "emission_peak_if_radiative_eV": null, "emission_width_at_300_K_eV": null}}, "ground_state": {"method": "r²SCAN+rVV10", "program": "our DFT code", "energy_above_hull_meV_per_atom": 0, "magnetic_order": "none"}, "notes_on_the_results": {"notes": ["Charges from +3 to −1 were calculated, in a supercell of 54 atoms whose images lie 10.4 Å apart. There, at one mean-value k-point, away from Γ, VASP relaxed 16 defect structures with PBEsol, and then, with r²SCAN+rVV10, the best at each charge that the defect held. A relaxation stops, often at its first step in the second functional, once it is predicted to gain under 4 meV more in the first or 8 meV in the second, and that gain is counted. One that runs out of steps may have up to 50 meV left. The size correction (after Kumagai and Oba) uses a static permittivity of 16 to 22 by axis. Of three sites it is on the one that is lowest at a charge of +1, by 0.04 and 0.36 eV in PBEsol. Its other charges were started only there, and on another site its levels may differ. Of the six sites that As has, only three were calculated.", "Aligned by the mean electrostatic potential, HSE06's valence-band top lies 0.19 eV below r²SCAN+rVV10's, and its conduction-band bottom 0.13 eV above r²SCAN+rVV10's, whose gap is 0.50 eV with the supercell's settings. Unless it is said below, a deep level stays put while those edges move, so its depth changes by that edge's shift.", "The level (+1/−1) takes more than one electron at once (negative U), and there the charge 0 lies 0.14 eV higher.", "At a charge of +1, one As atom nearby moves 2.0 Å, into the empty site (so that the vacancy is then on that atom's site), and then has 2 As at 2.48 Å, while one other As atom moves 1.3 Å towards the site. At a charge of −1, one As atom nearby moves 2.1 Å, into the empty site (so that the vacancy is then on that atom's site), and then has 1 As at 2.42 Å.", "At a charge of 0 the defect can capture an electron from the conduction-band bottom, which frees 0.45 eV. The atoms then move, by 11.3 amu^½ Å in mass-weighted distance, and give 0.53 eV to phonons, which is more than that, so it gives off no light. Of that relaxation, 0.06 eV is the correction for the cell's size, mostly for the ions' polarisation beyond it. The motion and its forces are only those within the cell. By the forces that set off that motion, the phonons' mean energy is 7 meV, and so the Huang–Rhys factor is 75. The two states' parabolas cross 0.00 eV up, which is the classical barrier to capture without light. Any error in HSE06's gap passes into these energies. This capture is at the level (0/−1), 0.37 eV above the valence-band top and 0.45 eV below the conduction-band bottom. That isn't among the levels above, since the state at a charge of 0 misses being stable by 0.14 eV where it comes nearest. In that state, with one unpaired electron and 55% of the atoms' spin on three As, one As atom nearby moves 1.9 Å, into the empty site (so that the vacancy is then on that atom's site), and then has 2 As at 2.50 to 2.71 Å. Stiff modes rule the phonons' mean energy, so the Huang–Rhys factor is a lower bound. In our tests in GaN, this method's emission peaks were 0.15 to 0.9 eV too low.", "At a charge of +1 and −1 the vacancy has moved from the site that is named to a neighbouring one, which may be of another kind. Only the nearest neighbours are listed, so longer bonds may be left out.", "The remaining notes are on the crystal's structure and ground state.", "At its size, the gap in r²SCAN+rVV10 is typically 20 to 40% too narrow, by our tests, and can be under half the real one."]}, "run_times": {"this_property": ["Our DFT code, r²SCAN single point (18 atoms, 18 k-points): 29 s on 4 vCPUs (AMD EPYC).", "Our DFT code, r²SCAN single point (18 atoms, 80 k-points): 26 s on 16 vCPUs (AMD EPYC).", "Our DFT code, r²SCAN single point with band energies, 2 runs (18 atoms, 48 k-points): 47 s (bands at 21 k-points) and 56 s (bands at 108 k-points) on 16 vCPUs (AMD EPYC).", "Our DFT code, r²SCAN single point with band energies (18 atoms, 40 k-points, bands at 4 k-points): 43 s on 4 vCPUs (AMD EPYC).", "Our DFT code, HSE06 single point with band energies (18 atoms, 32 k-points, bands at 5 k-points): 5.3 min on 32 vCPUs (AMD EPYC).", "Our DFT code, r²SCAN DFPT Γ-point phonons, permittivity and Born charges with their ground state (18 atoms, 80 k-points, 196-point k-mesh for the density and further k-points of its own for the field's response): 11 min on 16 vCPUs (AMD EPYC).", "pydefect, finite-size charge corrections, 17 runs: 2 to 3 s each on 4 vCPUs, summing to 37 s.", "Its runs, timed or not, include those on the perfect crystal, and any on an element, but not those behind its hull of competing phases."]}}